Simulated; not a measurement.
{"formula": "Fe3Si", "space_group": "Fm-3m", "property": "sound speeds, the Debye temperature, and rough estimates of the thermal conductivity", "method": {"name": "Christoffel's equation for sound, starting from the crystal as relaxed in r²SCAN+D3", "program": "dft", "run_in": "r²SCAN+D3", "by_quantity": ["Debye temperature, longitudinal speed of sound, transverse speed of sound: r²SCAN+D3, from the elastic constants"], "in_general": "The elastic constants, from strained cells in the ground state's own method, give the speeds and the Debye temperature. Cahill's model gives the conductivity of a glass, and Slack's formula a rough one for the crystal, with no scattering calculated and the anharmonicity guessed from Poisson's ratio. In our test on 51 measured crystals, with r²SCAN's elastic constants, Slack's was typically off by a factor of 2.6, either way. The ground state's own program gives the stresses. Our own scripts fit the elastic constants to them, and apply the published formulas."}, "structure": {"cell": {"a": 5.593}, "sites": [["Fe", "4a", 0, 0, 0], ["Fe", "8c", 0.25, 0.25, 0.25], ["Si", "4b", 0.5, 0.5, 0.5]], "relaxed_in": "r²SCAN+D3", "starting_structure": "a measured one from the Crystallography Open Database"}, "values": {"longitudinal_sound_speed_of_a_polycrystal_in_km/s": 5.94, "shear_sound_speed_of_a_polycrystal_in_km/s": 2.84, "Debye_mean_of_the_sound_speeds_in_km/s": 2.91, "highest_sound_speed_in_any_direction_in_km/s": 7.06, "lowest_sound_speed_in_any_direction_in_km/s": 1.36, "acoustic_impedance_of_a_polycrystal_in_MRayl": 44.1, "Debye_temperature_from_the_elastic_constants_in_K": 390, "least_lattice_thermal_conductivity_at_300_K_by_Cahill's_model_in_W/(m_K)": 1.11, "lattice_thermal_conductivity_at_300_K_by_Slack's_formula_in_W/(m_K)": null}, "notes_on_the_results": {"notes": ["Sound, from the elastic constants by the DFT code's r²SCAN+D3: in a polycrystal 5.94 km/s lengthwise and 2.84 in shear, from a bulk modulus of 182 GPa, a shear modulus of 60.1 GPa and a density of 7.43 g/cm³. Its acoustic impedance is 44.1 MRayl.", "The three waves' speeds in km/s are 5.19, 4.36 and 4.36 along a. Over all directions they range from 1.36 to 7.06.", "Debye temperature: 390 K, from a mean speed of 2.91 km/s, which is over the single crystal's directions and weights the slowest waves most.", "Cahill's model gives 1.11 W/(m K) at 300 K for the conductivity that its lattice would have as a glass, which is roughly the least that it could have.", "In r²SCAN+D3 it is a metal, whose electrons carry and scatter heat, so Slack's estimate is left out."]}, "run_times": {"this_calculation": ["r²SCAN+D3 relaxation in a fixed cell for the elastic constants, 3 runs (4 atoms, 19×19×19 k-mesh, spin-polarised): from 9 s (1 step) to 98 s (3 steps) on 16 vCPUs, summing to 2.8 min."]}}